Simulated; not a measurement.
{"formula": "Mg2Rh5B2Sb", "space_group": "P4/mbm", "property": "Mössbauer parameters", "of": {"nucleus": "121Sb"}, "method": {"name": "r²SCAN", "program": "dft", "known_error": "In our tests its isomer shifts missed 16 measured ones by 0.5 mm/s on average, and its quadrupole couplings missed 83 measured ones of various elements, three of them Sb's, by 10% in the median."}, "notes": ["The parameters are for atoms at rest. Velocities are for the γ ray of 37.13 keV. The coupling is eQVzz, for the ground level's tabulated quadrupole moment Q of −543 mb (Stone, IAEA, INDC(NDS)-0833, 2021).", "The isomer shift is against InSb, from the density at the nucleus by a straight line that is fitted to the measured shifts of 16 sites. In our tests that line put InSb itself at +0.47 mm/s, and not at zero. How well it ranks similar crystals hasn't been tested.", "Spin–orbit coupling is left out, which can move the gradients at and beside Sb. In our tests it moved some heavy elements' by next to nothing, and Bi's in Bi₂Se₃ by over half."], "structure": {"cell": {"a": 9.494, "c": 2.995}, "sites": [["Mg", "4g", 0.1743, 0.6743, 0], ["Rh", "2c", 0, 0.5, 0.5], ["Rh", "8j", 0.0734, 0.2211, 0.5], ["B", "4g", 0.3779, 0.8779, 0], ["Sb", "2a", 0, 0, 0]], "relaxed_in": "r²SCAN", "starting_structure": "a calculated one from the Alexandria database"}, "values": {"sites": {"Sb": {"isomer_shift_mm_per_s": 2.83, "quadrupole_coupling_mm_per_s": -9.23, "Vzz_1e21_V_per_m2": 21.0, "asymmetry": 0, "Vzz_axis": "along c"}}}, "ground_state": {"method": "r²SCAN", "program": "dft", "energy_above_hull_meV_per_atom": 0, "magnetic_order": "none"}, "notes_on_the_results": {"notes": ["By Löwdin's projections, Sb's valence shell holds 1.47 s and 3.42 p electrons, of which the p orbital along the axis of Vzz holds 0.95 electrons, and the two across it 1.23 each on average. These counts move charge from anions to cations, so they compare only between sites with like neighbours, and to about 0.03 electron. In our tests such counts followed large changes of a gradient, but not always those of about 10%. In a few test crystals an s electron was worth about −19 mm/s of shift, and a p electron +1."]}, "run_times": {"this_property": ["r²SCAN single point with electric field gradients, 2 runs (20 atoms): 11 s (324 k-points) and 18 s (700 k-points) on 16 vCPUs (AMD EPYC).", "r²SCAN single point (20 atoms, 324 k-points): 17 s on 16 vCPUs (AMD EPYC).", "Together these used 12 vCPU-minutes."]}}